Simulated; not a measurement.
{"formula": "Ba8PdAu2Zn", "space_group": "P2/m", "property": "Bader charges", "method": {"name": "r²SCAN, with Bader's analysis of the density", "program": "our DFT code", "known_error": "In our tests on over 100 crystals, our DFT code's and VASP's mean charges of an element differed by 0.01 e in the median, and by about 0.3 e at most, in perchlorates, where our DFT code's match a calculation with all the electrons."}, "notes": ["Sites are numbered by element in the order of the structure's list, and are given only where an element's atoms differ by 0.05 e or more.", "A Bader charge is not an oxidation state: in a salt it's usually smaller, and in an alloy it also counts how the atoms share the space.", "Our own script averages the atoms' charges, and gives any maximum of the density on a bond between two like atoms of a non-metal or metalloid to those atoms.", "The values leave out spin–orbit coupling.", "The remaining notes are on the crystal's structure and ground state.", "r²SCAN can give a metal moments that are too large, or that the real one lacks, and can choose the wrong order."], "caution": "Some of these results are doubtful; see the notes after them.", "values": {"mean_charges_e": null}, "structure": {"cell": {"a": 7.707, "b": 9.752, "c": 7.857, "beta": 90.7}, "sites": [["Ba", "2m", 0.2766, 0, 0.6888], ["Ba", "2n", 0.2854, 0.5, 0.6773], ["Ba", "4o", 0.2169, 0.2354, 0.1806], ["Pd", "1a", 0, 0, 0], ["Au", "2l", 0.5, 0.2472, 0.5], ["Zn", "1b", 0, 0.5, 0]], "relaxed_in": "r²SCAN", "starting_structure": "a calculated one from the Alexandria database"}, "ground_state": {"method": "r²SCAN", "program": "our DFT code", "energy_above_hull_meV_per_atom": 40, "magnetic_order": "antiferromagnetic"}, "notes_on_the_results": {"notes": ["A run for this analysis departs from the ground state's: a moment differs by 0.17 μB. So one of the two isn't converged, or they are in different states. For that reason its figures, which follow, don't count as the crystal's values.", "Bader charges, in e, as each element's mean: Ba +0.90, Pd −1.86, Au −1.80 and Zn −1.77.", "Where an element's atoms differ, their charges by site are: Ba1 +0.85, Ba2 +0.97 and Ba3 +0.90.", "The atoms' regions have mean volumes, in Å³, of: Ba 45.7, Pd 49.8, Au 56.2 and Zn 62.5."]}, "run_times": {"this_property": ["Our DFT code, r²SCAN single point with Bader charges, 2 runs (24 atoms, 80 k-points, spin-polarised): 4.4 to 15 min each on 16 vCPUs (AMD EPYC)."]}}